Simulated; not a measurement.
{"step": "CHNH* → CH* + NH*", "face": "ZrSi₂(021)", "about": "Part of a network of reactions for the thermal atomic layer deposition of ZrSi2 on itself. The slab was cut from the crystal at rev-vdW-DF2's lattice (a = 3.698, b = 14.789, c = 3.674 Å), and is 8.9 Å thick, with its lowest 56% of atoms held and Si outermost. In rev-vdW-DF2 it had the lowest surface energy, by only 2.8%, of 36 endings of 9 low-index faces that aren't polar, each in its smallest cell, at chemical potentials midway between those of the film's equilibria with its two neighbouring solids. In rev-vdW-DF2's tests of this slab with Cl, CO and an adatom, a finer k-mesh than the energies' moved an energy of adsorption by up to 0.02 eV (1.3%), a wider cell (where the site was the same) by 0.03 eV (2.3%), and more held layers by 0.10 eV (7.1%), where the percentages are of those energies' mean size. By rev-vdW-DF2's static energies this ending would take up more Si even at the film's Si-poor limit, so a lone fragment here binds to a face that would probably be partly covered.", "method": "Plane-wave PAW DFT in our DFT code. rev-vdW-DF2 made the structures and vibrations, from starts that learned potentials proposed, and r²SCAN+rVV10, optB88-vdW and RPBE are single points on those structures. optB88-vdW is close kin to rev-vdW-DF2, so their agreement shows little, and RPBE has no dispersion, so it binds large fragments too weakly. A star marks what is adsorbed. Each fragment is alone in its cell on a clean face, where a film that grows is crowded and rough. Energies are electronic, with no zero-point energy unless they say so. The slab is Zr18Si36, with its lowest 30 atoms held, in a cell of 0.92 nm² by 25 Å, with a dipole correction. Its k-mesh is 2×2 shifted for structures and 3×3 for energies, which are extrapolated from a Gaussian smearing of 0.2 eV. Each energy had a search for lower electronic states. rev-vdW-DF2's also tested for a magnet, and the other methods have spin only where it found one. Wavenumbers are with the slab held still, so by the reduced mass the stretch of a bond to one of its atoms is too low, by up to about half where that atom is much the lighter. Reactants and products are each at their lowest found, and apart, from runs that aren't among those timed here. Atoms count as bonded within 1.22 times the sum of their covalent radii plus 0.1 Å, and hollows of different stacking aren't told apart.", "search": "The learned potential PET-MAD began 18 scans and 40 guesses with the bonds half made, and refined the lowest, which it also tried at 24 other places. Another learned potential climbed from 32 copies of the lowest tops. DFT tried 2 of the lowest paths, and a lower one may exist. Moves between sites and conformers are taken to be faster than the step. One calculator jumped between all these structures, which is the likely cause of any warning on its trajectory's energy.", "known_errors": ["Against 15 barriers of small molecules on Ru, Rh, Ir and NiAl, derived from measurements (three are those of functionals that match molecular beams, one of them RPBE), the mean absolute error was 0.41 eV (46% of the mean size) in rev-vdW-DF2, 0.50 (55%) in r²SCAN+rVV10, 0.35 (39%) in optB88-vdW and 0.16 (18%) in RPBE. On average rev-vdW-DF2 put the 7 from the gas 0.56 eV (77%) too low, the 5 splittings on the surface 0.29 eV (31%) too low and the 3 recombinations 0.28 eV (22%) too high. In rev-vdW-DF2, 29 differences between them of over 0.2 eV (0.87 on average) were 58% off, and 86% had the right sign. So rev-vdW-DF2 missed our pass mark (0.2 eV and 25%, with differences under 50% off and 85% right in sign). RPBE met it. Trends between faces are barely tested. No measured case had a halogen, a precursor or a large ligand, or was on Mo or a silicide.", "A random 162 steps were searched again on PET-MAD alone, about three times as hard and from another seed. In rev-vdW-DF2 its top was over 0.1 eV lower (about 14% of a typical barrier) in 24, and that much higher in 11. Only 10 of the lower ones were converged saddles that lead to the products, and those were at most 0.5 eV lower.", "As a test of the program alone, VASP made r²SCAN+rVV10 single points on the same structures for 1099 steps of smaller fragments without spin. Its barriers differed from our DFT code's by a mean 0.004 eV (0.6% of their mean size), and by at most 0.03."], "outcome": "The top is a saddle that was converged on DFT's forces, with a negative curvature along its mode. DFT relaxations from its two sides gave the structures before and after it. Those could stop at 0.05 eV/Å, so either may be a shelf and no true minimum.", "top_above_the_reactants_eV": {"rev-vdW-DF2": 0.77, "r²SCAN+rVV10": 0.86, "optB88-vdW": 0.79, "RPBE": 0.96, "range": "0.19 eV, 22% of their mean size (0.09 eV without RPBE)"}, "reaction_energy_eV": {"rev-vdW-DF2": -1.28, "r²SCAN+rVV10": -1.39, "optB88-vdW": -1.28, "RPBE": -1.08, "range": "0.31 eV, 25% of their mean size (0.11 eV without RPBE)", "signs": "agree"}, "rates": {"about": "By transition-state theory, at kT/h over the highest in free energy of the top and the two sides, with no tunnelling, diffusion or count of equivalent paths. Where two fragments meet, a constant is per site, and is to be multiplied by both coverages. The adsorbate's atoms vibrate harmonically on a rigid slab, with imaginary modes and those under 50 cm⁻¹ raised to that, which understates the entropy of what is loosely bound.", "°C": [200, 300, 400], "forward": {"rev-vdW-DF2_zero_point_change_to_the_top_eV": -0.11, "rev-vdW-DF2_prefactor_over_the_top_at_300_°C_per_s": "3.5e+12", "log10_rate_constant_per_s": {"rev-vdW-DF2": [5.4, 6.7, 7.6], "r²SCAN+rVV10": [4.4, 5.9, 6.9], "optB88-vdW": [5.2, 6.6, 7.5], "RPBE": [3.4, 5.1, 6.2], "range": [2.0, 1.6, 1.4], "range_without_RPBE": [1.0, 0.8, 0.7]}}, "backward": {"rev-vdW-DF2_zero_point_change_to_the_top_eV": -0.03, "rev-vdW-DF2_prefactor_over_the_top_at_300_°C_per_s": "9.0e+12", "log10_rate_constant_per_s": {"rev-vdW-DF2": [-8.7, -4.9, -2.2], "r²SCAN+rVV10": [-10.8, -6.6, -3.6], "optB88-vdW": [-8.8, -5.0, -2.3], "RPBE": [-8.5, -4.7, -2.1], "range": [2.3, 1.9, 1.5], "range_without_RPBE": [2.1, 1.7, 1.4]}}}, "in_rev-vdW-DF2": {"apart": {"CHNH*": "C to 1 Si; N to 1 Zr", "CH*": "C to 2 Si and 2 Zr", "NH*": "N to 1 Si and 2 Zr"}, "along_the_path": {"before": {"eV_against_the_top_on_the_structures_mesh": -0.37, "parting_C1–N3_Å": 1.42, "bonded": "C to 2 Zr; N to 1 Si and 1 Zr"}, "top": {"eV_against_the_top_on_the_structures_mesh": 0.0, "parting_C1–N3_Å": 1.93, "bonded": "C to 1 Si and 2 Zr; N to 1 Si and 1 Zr"}, "after": {"eV_against_the_top_on_the_structures_mesh": -0.79, "parting_C1–N3_Å": 2.78, "bonded": "C to 1 Si and 2 Zr; N to 1 Si and 1 Zr"}}, "at_the_top": {"bonds_to_the_slab_Å": {"C1–Si(s)": [1.93], "C1–Zr(s)": [2.34, 2.45], "N3–Si(s)": [1.78], "N3–Zr(s)": [2.18]}, "own_bonds_Å": {"C1–H2": 1.1, "N3–H4": 1.02}, "bader_charge_e": -2.03, "bader_charges_e": {"C1": -1.06, "H2": 0.07, "N3": -1.43, "H4": 0.39}, "work_function_eV": {"clean": 4.95, "with_it": 4.41}, "d_band_centre_of_the_bonded_atoms_when_clean_eV": 1.31, "largest_move_of_a_slab_atom_Å": 0.16, "wavenumbers_cm-1": "431i 272 368 388 452 483 542 643 945 989 3026 3454", "structure_Å": "C1 0.00 0.00 0.52; H2 0.25 0.12 1.58; N3 0.25 -1.91 0.62; H4 -0.01 -2.13 1.58; Zr(s) -1.03 -1.52 -1.10; Zr(s) 1.03 1.43 -1.03; Si(s) -1.62 0.96 0.11; Si(s) 1.29 -2.93 -0.40"}}, "run_times": ["a search for a fragment's poses with the learned potential PET-MAD (58 atoms): 185 s on 16 vCPUs (Intel Xeon).", "a search for a step's saddles with the learned potential PET-MAD (58 atoms): 270 s on 16 vCPUs (AMD EPYC).", "rev-vdW-DF2 search for a saddle and its ends in our DFT code, with the learned potential PET-MAD choosing the steps (58 atoms): 249 s on 16 vCPUs (AMD EPYC).", "rev-vdW-DF2 relaxation of a slab in our DFT code (54 atoms): 18 s on 16 vCPUs (AMD EPYC).", "rev-vdW-DF2 single point on a slab in our DFT code, with a search for lower electronic states, 3 runs (54 to 58 atoms): 11 to 249 s each on 16 vCPUs (AMD EPYC, Intel Xeon).", "r²SCAN+rVV10 single point on a slab in our DFT code, with a search for lower electronic states, 2 runs (54 to 58 atoms): 75 to 105 s each on 16 vCPUs (AMD EPYC, Intel Xeon).", "optB88-vdW single point on a slab in our DFT code, with a search for lower electronic states, 2 runs (54 to 58 atoms): 33 to 50 s each on 16 vCPUs (Intel Xeon).", "RPBE single point on a slab in our DFT code, with a search for lower electronic states, 2 runs (54 to 58 atoms): 16 to 22 s each on 16 vCPUs (AMD EPYC, Intel Xeon).", "searches for saddles and their ends with a learned potential, and not DFT (58 atoms): 20 s on one shared H100.", "rev-vdW-DF2 force constants of an adsorbate by finite differences in our DFT code (58 atoms): 477 s on 16 vCPUs (Intel Xeon)."]}